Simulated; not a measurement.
{"formula": "Ti4GaSiN2", "space_group": "P-6m2", "property": "Bader charges", "method": {"name": "r²SCAN, with Bader's analysis of the density", "program": "our DFT code", "known_error": "In our tests on over 100 crystals, our DFT code's and VASP's mean charges of an element differed by 0.01 e in the median, and by about 0.3 e at most, in perchlorates, where our DFT code's match a calculation with all the electrons."}, "notes": ["A Bader charge is not an oxidation state: in a salt it's usually smaller, and in an alloy it also counts how the atoms share the space.", "Our own script averages the atoms' charges, and gives any maximum of the density on a bond between two like atoms of a non-metal or metalloid to those atoms.", "Electrons between the atoms, as in an electride, count as an atom's unless the density has a maximum there."], "values": {"mean_charges_e": {"Ti": 1.47, "Ga": -1.0, "Si": -1.14, "N": -1.88}, "mean_basin_volumes_Å3": {"Ti": 9.4, "Ga": 20.7, "Si": 19.8, "N": 11.2}}, "structure": {"cell": {"a": 2.991, "c": 12.993}, "sites": [["Ti", "2g", 0, 0, 0.3459], ["Ti", "2h", "1/3", "2/3", 0.1665], ["Ga", "1a", 0, 0, 0], ["Si", "1d", "1/3", "2/3", 0.5], ["N", "2i", "2/3", "1/3", 0.2543]], "relaxed_in": "r²SCAN", "starting_structure": "a calculated one from the Open Quantum Materials Database"}, "ground_state": {"method": "r²SCAN", "program": "our DFT code", "energy_above_hull_meV_per_atom": 45, "magnetic_order": "none"}, "run_times": {"this_property": ["Our DFT code, r²SCAN single point with Bader charges (8 atoms, 1,156 k-points): 20 s on 4 vCPUs (AMD EPYC)."]}}